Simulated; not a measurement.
{"formula": "Ti8FeNi3", "space_group": "P4/mmm", "property": "plasma frequency and Fermi velocity", "method": {"name": "r²SCAN", "program": "The DFT code and BoltzTraP2 26.3.1", "known_error": "In our tests on 28 metals, its plasma frequencies missed the measured ones by 13% in the median and were mostly too high, most of all in the magnets Fe and FeSn, at 1.7 and 2.6 times the measured."}, "notes": ["BoltzTraP2 interpolated the bands from 338 irreducible k-points. The sums over the Fermi surface are at 300 K, without spin–orbit coupling. The plasma frequency is Drude's, unscreened. All electrons are taken to have one mean free path λ, which isn't calculated. Correlations that make electrons heavier are left out.", "The remaining notes are on the crystal's structure and ground state.", "r²SCAN puts the magnetic metals Cr, Fe and Co too low in energy beside many of their compounds, so one that has been made can seem unstable, most of all where that element is among its competing phases."], "structure": {"cell": {"a": 2.983, "c": 19.328}, "sites": [["Ti", "2g", 0, 0, 0.1698], ["Ti", "2g", 0, 0, 0.3275], ["Ti", "2h", 0.5, 0.5, 0.0753], ["Ti", "2h", 0.5, 0.5, 0.421], ["Fe", "1a", 0, 0, 0], ["Ni", "1b", 0, 0, 0.5], ["Ni", "2h", 0.5, 0.5, 0.2487]], "relaxed_in": "r²SCAN", "starting_structure": "a guess, made by putting other elements into another crystal's structure, and relaxing or resizing it with learned potentials"}, "values": {"plasma_frequency_eV": 3.81, "rms_fermi_velocity_1e5_m_per_s": 3.26, "resistivity_times_mean_free_path_1e-16_ohm_m2": 11.7, "lowest_plasma_frequency_eV": 2.58, "highest_plasma_frequency_eV": 4.3, "resistivity_times_mean_free_path_along_best_axis_1e-16_ohm_m2": 9.16, "resistivity_times_mean_free_path_along_worst_axis_1e-16_ohm_m2": 26.2}, "ground_state": {"method": "r²SCAN", "program": "dft", "energy_above_hull_meV_per_atom": 19, "magnetic_order": "none"}, "notes_on_the_results": {"notes": ["The plasma frequency is 4.30 eV in the ab plane and 2.58 along c, with a root mean square of 3.81. On their own k-mesh, these sums have 0.75 states per eV and atom at the Fermi level.", "The resistivity times λ is 9.16 × 10⁻¹⁶ Ω m² in the ab plane and 26.2 along c, with a harmonic mean of 11.7."]}, "run_times": {"this_property": ["r²SCAN single point with band energies (12 atoms, 242 k-points, bands at 63 k-points): 17 s on 4 vCPUs (Intel Xeon).", "r²SCAN single point with band energies, 4 runs (12 atoms, 242 k-points): from 11 s (bands at 155 k-points) to 23 s (bands at 320 k-points) on 16 vCPUs (AMD EPYC), summing to 72 s.", "BoltzTraP2, band interpolation and Boltzmann transport, 3 runs (12 atoms, 12 bands): from 4 s (63 irreducible k-points) to 5 s (155 irreducible k-points) on 4 vCPUs (AMD EPYC), summing to 13 s.", "Together these used 21 vCPU-minutes."]}}